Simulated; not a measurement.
{"formula": "Mg3Ge2", "space_group": "P4_32_12", "property": "optical response and colour of a metal", "method": {"name": "r²SCAN", "program": "dft", "known_error": "In our tests on 21 metals, its reflectance near 633 nm missed the measured one by 4 percentage points in the median, but by 19 to 28 in copper, TiN and AuAl₂, and in an earlier test by 38 in VN."}, "notes": ["The spectrum is that of independent particles, without local fields or spin–orbit coupling. The free electrons' damping isn't calculated, but taken as 0.1 eV. The transitions between bands are smeared by 0.1 eV, and their lifetimes, which would smooth peaks and dips, are left out.", "A reflectance is a flat surface's at normal incidence, and the colour is that of its mirror reflection in daylight. They and ε are means over polarisations. The film is free-standing and has that mean ε, and the sunlight is AM1.5G. The sphere is far smaller than the wavelength, and a value for a range is a mean over photon energy. The dip is the lowest clear local minimum from 390 to 750 nm, and its place is only rough.", "The lowest plasmon is taken as the first energy at which ε₁ rises through zero with an ε₂ under 2, or under 5 if that zero is sharp. The strongest peak of energy loss can lie far higher. Over 8 eV ε₁ often grazes zero, so the plasmon can be many eV wide, and another zero could have counted. Its energy hasn't been tested against measurement."], "structure": {"cell": {"a": 5.34, "c": 13.764}, "sites": [["Mg", "4a", 0.1329, 0.1329, 0], ["Mg", "8b", 0.0988, 0.3737, 0.3847], ["Ge", "8b", 0.1061, 0.1804, 0.8023]], "relaxed_in": "r²SCAN", "starting_structure": "a guess, made by putting other elements into a known structure and scaling its cell"}, "values": {"unscreened_plasma_energy_of_free_electrons_eV": 3.06, "least_unscreened_plasma_energy_over_polarisations_eV": 2.98, "polarisation_of_plasmon_and_onset": "none, as they are those of the mean ε", "lowest_plasmon_eV": 14.45, "interband_onset_eV": null, "reflectance_percent": {"450 nm": 65, "550 nm": 64, "633 nm": 63, "650 nm": 63}, "permittivity_at_633_nm": {"ε1": -3.0, "ε2": 33}, "dip_in_reflectance": {"wavelength_nm": 720, "reflectance_percent": 62}, "interband_ε2": {"0.5 eV": 28, "0.75 eV": 39, "1 eV": 60, "1.25 eV": 63, "1.5 eV": 40, "2 eV": 32, "3 eV": 19, "5 eV": 4.8}, "plasmonic_quality_−ε1/ε2_at_633_nm": 0.09, "colour_CIELAB": {"L*": 84, "a*": -1, "b*": -1, "C*": 2}, "sunlight_absorbed_by_an_opaque_piece_percent": 35, "daylight_through_a_10_nm_film_percent": 13, "width_of_hyperbolic_range_eV": 0.0, "absorption_of_a_small_sphere_in_water_um2_per_um3": {"400 to 700 nm": 9.5, "700 to 1350 nm": 3.0}, "mean_interband_ε2_from_800_to_2500_nm": 49}, "ground_state": {"method": "r²SCAN", "program": "dft", "energy_above_hull_meV_per_atom": 184, "magnetic_order": "none"}, "notes_on_the_results": {"notes": ["The free electrons' plasma energy is 3.06 eV (3.1 across c and 3.0 along c). The mean ε₁ first rises through zero at 0.44 eV, but with an ε₂ of 40 that is too damped to count as a plasmon. The lowest zero that is sharp, or has little loss, is the plasmon at 14.45 eV.", "Up to 8 eV, the mean ε₂ of the transitions between bands has a local peak of 63 at 1.2 eV. It is already over 1 at 0.3 eV, the lowest energy that is looked at, so no onset is given. A clear window, in which it stays under 1 just above the plasmon, is looked for only where the plasmon lies under 5 eV.", "The absorption of a small sphere of it in water has no strong, clear peak between 0.5 and 5 eV, but rises to 72 μm² per μm³ by 5 eV. The sphere's plasmon needs ε₁ near −3.5 and a small ε₂.", "From 1.66 eV to 1.79 eV, ε₁ is negative for one polarisation and positive for another, and that is the widest of several such stretches. But to count as hyperbolic it has to be larger in size than ε₂ in both, and no such range is 0.05 eV wide. Within that stretch it comes nearest at 1.72 eV, where ε is 0.43 + 36i across c and −1.2 + 32i along c."]}, "run_times": {"this_property": ["r²SCAN single point with independent-particle optics (20 atoms, 144 k-points, 113 empty bands, k·p interpolation between the k-points): 49 min on 4 vCPUs (AMD EPYC)."]}}